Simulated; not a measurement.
{"material": "amorphous Hf₀.₉Zn₀.₁O₁.₃₈N₀.₃₅ on GaN", "family": "amorphous insulators on GaN and silicon carbide", "design": {"channel": "GaN", "host": "Hf", "guest": "Zn", "share": 0.1, "nitrogen": 0.2}, "what": "band alignment of amorphous Hf₀.₉Zn₀.₁O₁.₃₈N₀.₃₅ on GaN(0001)", "method": "The line-up is the mean of 10 stacks in r²SCAN, and the insulator's edges are the median of 6 vibrating cells in dielectric-dependent PBE0. All were quenched with the learned potential PET-MAD. The channel's edges are HSE06's, with spin–orbit coupling. The code is our DFT code, but for the channel's lattice and spin–orbit shift and the permittivity, which are VASP's. The interfaces are abrupt, with no interlayer. A stack has a gap if r²SCAN gives it over 0.3 eV at its one k-point. The others are averaged in, and the barriers are unsound if they are the majority. The optical permittivity is from r²SCAN in VASP.", "check_against_measurements": {"summary": "Barriers for holes were compared with 18 photoemission values from three groups, mostly of simple oxides on GaN. A change of insulator within one group's values was 0.63 eV off, against 1.03 eV for predicting no change, but among the metal oxides alone it was hardly better than predicting no change. Barriers for electrons failed the same check (1.6 eV off, no better than no change), and oxynitrides, the interface's own dipole and the other properties are unchecked.", "properties": {"barrier for holes": {"bar": "missed, with an error in a change of 0.63 eV, where 0.5 was allowed and predicting no change gives 1.03", "least_change_taken_as_resolved": "0.65 eV"}}, "failed": {"barrier for electrons": "an error in a change of 1.63 eV, against a bar of 0.50 and 1.60 for predicting no change"}}, "known_limit": "Against 12 measured cases on GaN and SiC, ten of this method's conduction edges were within about 0.8 eV, as often high as low. MgO's was about 3 eV too low, and that of an oxide of Al and Ti 1.5 eV too high. So a change in the barrier for electrons between insulators was no better than predicting none.", "caveats": ["By our own rule, a cell is partly crystallised if its cations' strongest Bragg peak is over half a perfect crystal's. Glassy ones have 0.15 to 0.4 of it, and some lie between.", "The hybrid's gaps of these glasses can miss those of real films by about 2 eV either way. Silica's is 9.9 eV against a measured 8.9 (Afanas'ev and Stesmans, 2000), and MgO's barriers on GaN are 2.3 eV for holes and 0.1 for electrons, against a measured 1.2 and 2.8 (Supardan and colleagues, 2019)."], "against_photoemission": "This very pair wasn't compared. In the check's HfO₂ on GaN, the barrier for holes is 0.31 eV above the median of 2 series of measurements (whose values span 1.3 eV). Nitrogen moves the valence edge, and this design may miss by another amount.", "percent_of_stacks_with_a_gap": 100.0, "channel_gap_ev": 3.154, "values": {"electron_barrier_ev": 1.43, "hole_barrier_ev": 0.124, "insulator_gap_ev": 4.707, "density_g_cm3": 9.098, "optical_permittivity": 4.719}, "standard_errors_of_sampling": {"electron_barrier_ev": 0.103, "hole_barrier_ev": 0.072, "insulator_gap_ev": 0.107, "density_g_cm3": 0.1, "optical_permittivity": 0.066}, "partly_crystallised_but_counted_with_the_rest": {"stacks": "0 of 10", "cells_of_the_glass": "1 of 6"}, "definitions": "The barrier for holes is the channel's valence edge less the insulator's, and that for electrons is the insulator's conduction edge less the channel's. By our own rule, the glass's valence edge passes over one filled level for every 20 anions, which in oxides usually puts it 0.2 to 0.7 eV under the highest, and with nitrogen can put it further. Its conduction edge passes over up to as many empty levels that are spread over fewer than ten atoms.", "run_times": ["r²SCAN and HSE06 on the channel's crystal in our DFT code (4 atoms): 11 s on 16 vCPUs (Intel Xeon).", "melt, quench and vibrations of the glass with PET-MAD, 6 runs (109 atoms): 1,835 to 1,954 s each on 4 vCPUs (AMD EPYC).", "r²SCAN relaxation of the glass in our DFT code, 6 runs (109 atoms): 480 to 856 s each on 16 vCPUs (Intel Xeon).", "levels of the glass in our DFT code, once with HSE06 and twice with dielectric-dependent PBE0, 6 runs (109 atoms): 718 to 1,868 s each on 16 vCPUs (Intel Xeon).", "melt and quench of the insulator on the channel with PET-MAD, 10 runs (285 atoms): 658 to 2,030 s each on 16 vCPUs (AMD EPYC, Intel Xeon).", "r²SCAN relaxation of the stack in our DFT code, 10 runs (375 atoms): 601 to 1,968 s each on 16 vCPUs (Intel Xeon)."]}